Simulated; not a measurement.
{"step": "Cu(Me-amd)* → Cu(CH3NC(CH3)NCH2)* + H*", "covered_by": "Me-amd*, 4 in the cell, or 2.2 a nm²", "abbreviations": {"Me-amd": "N,N'-dimethylacetamidinate, C4H9N2"}, "face": "θ-CuAl₂(001)", "about": "Part of a network of reactions for the thermal atomic layer deposition of CuAl2 on itself. The slab was cut from the crystal at rev-vdW-DF2's lattice (a = 6.044, c = 4.870 Å), and is 7.1 Å thick, with its lowest 55% of atoms held and Al outermost. In rev-vdW-DF2 it had the lowest surface energy of 29 endings of 9 low-index faces that aren't polar, each in its smallest cell, at chemical potentials midway between those of the film's equilibria with its two neighbouring solids. In rev-vdW-DF2's tests of this slab with Cl, CO and an adatom, a finer k-mesh than the energies' moved an energy of adsorption by up to 0.07 eV (5.8%), a wider cell (where the site was the same) by 0.02 eV (1.8%), and more held layers by 0.10 eV (8.0%), where the percentages are of those energies' mean size. The film is taken to be this form of the crystal, though it may grow in another, or be amorphous.", "method": "Plane-wave PAW DFT in our DFT code. rev-vdW-DF2 made the structures and vibrations, from starts that learned potentials proposed, and r²SCAN+rVV10, optB88-vdW and RPBE are single points on those structures. optB88-vdW is close kin to rev-vdW-DF2, so their agreement shows little. RPBE has no dispersion, so it binds large fragments too weakly, to the slab and to each other. A star marks what is adsorbed. Energies are electronic, with no zero-point energy unless they say so. PET-MAD ran with D3 dispersion. The slab is Al80Cu30, with its lowest 60 atoms held, in a cell of 1.83 nm² by 25 Å, with a dipole correction. Its k-mesh is 2×2 shifted for structures and 3×3 for energies, which are extrapolated from a Gaussian smearing of 0.2 eV. Each energy had a search for lower electronic states. rev-vdW-DF2's also tested for a magnet, and the other methods have spin only where it found one. In a bond or a structure the slab's atoms are marked (s) and the layer's (l), and z is from the slab's highest atom under the layer alone. Atoms count as bonded within 1.22 times the sum of their covalent radii plus 0.1 Å, and hollows of different stacking aren't told apart. Wavenumbers are with the slab held still, so by the reduced mass the stretch of a bond to one of its atoms is too low, by up to about half where that atom is much the lighter. The layer is held still too, so the stretch of a heavy atom's bond to one of its light atoms can be several times too low. The layer's copies are spectators, and whatever the equation names is added to them. Every structure has that same count, which stay whole on the slab but are arranged anew, and its energy is taken against the layer alone, as its own search arranged it, which needn't be the lowest way. What is added can squeeze the spectators into the rest of a small cell, which can cost more than on a wide face at this coverage. Only a metal atom that is added, bare or in a complex, may bond to spectators, and not if one of its ligands is their like. Any other bond to one counts as another species, and so as another step. Whether such a layer would form, or last at a process's temperature, isn't tested here. Each reactant and product is at its lowest found, in a cell of its own with the whole layer. But Cu(Me-amd)* was sought by landing the free molecule, so a lower form may lie behind a barrier. A path may pass through such a form, and the values still count from the given one.", "the_layer_alone_in_rev-vdW-DF2": {"copies_by_their_bonds": {"N to 1 Al (×2)": 4}}, "search": "The learned potential PET-MAD began 18 scans and 40 guesses with the bonds half made, tried tops in 112 further arrangements of the spectators, and refined the lowest. DFT tried 3 of its lowest paths, and a lower one may exist. Moves between sites, of the spectators too, are taken to be faster than the step.", "known_errors": ["Against 15 barriers of small molecules on Ru, Rh, Ir and NiAl, derived from measurements (three are those of functionals that match molecular beams, one of them RPBE), the mean absolute error was 0.41 eV (46% of the mean size) in rev-vdW-DF2, 0.50 (55%) in r²SCAN+rVV10, 0.35 (39%) in optB88-vdW and 0.16 (18%) in RPBE. On average rev-vdW-DF2 put the 7 from the gas 0.56 eV (77%) too low, the 5 splittings on the surface 0.29 eV (31%) too low and the 3 recombinations 0.28 eV (22%) too high. In rev-vdW-DF2, 29 differences between them of over 0.2 eV (0.87 on average) were 58% off, and 86% had the right sign. So rev-vdW-DF2 missed our pass mark (0.2 eV and 25%, with differences under 50% off and 85% right in sign). RPBE met it. Trends between faces are barely tested. No measured case had a halogen, a precursor or a large ligand, or was on Mo or a silicide.", "In all 26 whole reactions that were checked against tabulated enthalpies (of metal halides, carbonyls and RuO₄), all four methods put the way from the gaseous precursor to the film too far uphill, by a mean 1.6 to 1.9 eV a molecule (47% to 57% of the mean size). Their spread doesn't show this error, and how it's shared among the steps is unknown.", "That check is of clean faces. Among spectators only two values were checked, water's binding among O on Ru and CO's barrier to burning among O on Rh (with 0.44 of a layer, against the measured 0.5), and the mean absolute error was 0.18 eV (20% of the mean size) in rev-vdW-DF2, 0.33 (37%) in r²SCAN+rVV10, 0.18 (21%) in optB88-vdW and 0.27 (30%) in RPBE. These are too few for a pass.", "A lower arrangement may exist. A fragment that is no step's reactant has seldom had such a start.", "Of 161 random states and tops on covered faces, a search twice as long from another seed found one lower by over 0.1 eV for 29 (18%), by 1.12 eV at most, and only a higher one for 25. It found one for 1 of the 2 that had none.", "In 14 random cases with no spin in the narrower cells, VASP's r²SCAN+rVV10 gave the saddles' heights over their two ends within 0.008 eV of this program's on average (1.0% of their mean size), and 0.04 eV at worst."], "outcome": "The top is a saddle that was converged on DFT's forces, with a negative curvature along its mode. DFT relaxations from its two sides gave the structures before and after it. Those could stop at 0.05 eV/Å, so either may be a shelf and no true minimum.", "top_above_the_reactants_eV": {"covered": {"rev-vdW-DF2": 1.95, "r²SCAN+rVV10": 2.1, "optB88-vdW": 1.94, "RPBE": 1.55, "range": "0.55 eV, 29% of their mean size (0.16 eV without RPBE)"}, "clean": {"rev-vdW-DF2": 0.68, "r²SCAN+rVV10": 0.56, "optB88-vdW": 0.64, "RPBE": 1.3}}, "top_above_the_free_molecule_eV": {"covered": {"rev-vdW-DF2": -2.26, "r²SCAN+rVV10": -2.73, "optB88-vdW": -2.45, "RPBE": -0.44, "range": "2.29 eV, 116% of their mean size (0.47 eV without RPBE)", "signs": "agree"}, "clean": {"rev-vdW-DF2": -3.74, "r²SCAN+rVV10": -4.27, "optB88-vdW": -3.85, "RPBE": -2.11}}, "rise_of_the_top_from_the_clean_face_eV": {"rev-vdW-DF2": 1.48, "r²SCAN+rVV10": 1.54, "optB88-vdW": 1.39, "RPBE": 1.67, "range": "0.28 eV, 18% of their mean size (0.15 eV without RPBE)", "signs": "agree"}, "rates": {"about": "By transition-state theory, at kT/h over the highest in free energy of the top and the two sides, with no tunnelling, diffusion or count of equivalent paths. Where two fragments meet, a constant is per site, and is to be multiplied by both coverages. The adsorbate's atoms vibrate harmonically on a rigid slab, with imaginary modes and those under 50 cm⁻¹ raised to that, which understates the entropy of what is loosely bound. They leave out the layer's own vibrations and the entropy of its arrangements. The products apart have no energy here, so no rise to them is counted.", "°C": [200, 300, 400], "forward": {"rev-vdW-DF2_zero_point_change_to_the_top_eV": -0.19, "rev-vdW-DF2_prefactor_over_the_top_at_300_°C_per_s": "7.3e+12", "log10_rate_constant_per_s": {"rev-vdW-DF2": [-6.0, -2.7, -0.3], "r²SCAN+rVV10": [-7.6, -3.9, -1.4], "optB88-vdW": [-5.9, -2.6, -0.2], "RPBE": [-1.7, 0.9, 2.7], "range": [5.9, 4.8, 4.1], "range_without_RPBE": [1.7, 1.3, 1.2]}}, "from_the_gas": {"about": "Of an ideal gas that is trapped at every collision, and then either leaves or takes this step, on 15 sites a nm². It assumes a free way to where the path begins, which may be a ready hole in the layer, so the real chance may be orders of magnitude lower.", "collisions_per_site_and_s_at_10_Pa": [6600.0, 6000.0, 5600.0], "log10_chance_per_collision_if_the_way_in_is_free": {"rev-vdW-DF2": [0.0, 0.0, 0.0], "r²SCAN+rVV10": [0.0, 0.0, 0.0], "optB88-vdW": [0.0, 0.0, 0.0], "RPBE": [-1.6, -2.4, -3.0], "range": [1.6, 2.4, 3.0], "range_without_RPBE": [0.0, 0.0, 0.0]}}}, "in_rev-vdW-DF2": {"apart": {"Cu(Me-amd)*": "Cu to 4 Al and 2 Cu; N to 1 Al (×2)", "H*": "H to 1 Al"}, "along_the_path": {"before": {"eV_against_the_top_on_the_structures_mesh": -1.65, "parting_C2–H3_Å": 1.11, "bonded": "Cu to 4 Al and 2 Cu; N to 1 Al"}, "top": {"eV_against_the_top_on_the_structures_mesh": 0.0, "parting_C2–H3_Å": 2.13, "bonded": "Cu to 4 Al and 2 Cu; H to 1 Al; N to 1 Al"}, "after": {"eV_against_the_top_on_the_structures_mesh": -1.32, "parting_C2–H3_Å": 2.78, "bonded": "Cu to 4 Al and 2 Cu; C to 1 Al; H to 1 Al; N to 1 Al"}}, "at_the_top": {"bonds_to_the_slab_Å": {"Cu1–Al(s)": [2.35, 2.35, 2.44, 2.67], "Cu1–Cu(s)": [2.58, 2.62], "H3–Al(s)": [1.67], "N6–Al(s)": [2.04]}, "own_bonds_Å": {"C2–N6": 1.34, "N6–C7": 1.39, "C7–C8": 1.5, "Cu1–N12": 1.98, "C7–N12": 1.31, "N12–C13": 1.46}, "bader_charge_e": -2.17, "bader_charges_e": {"Cu1": -0.93, "C2": 0.44, "N6": -1.37, "C7": 0.96, "C8": 0.01, "N12": -1.11, "C13": 0.33}, "work_function_eV": {"the_layer_alone": 2.29, "with_it": 2.14}, "moment_of_the_cell_μB": 0.37, "wavenumbers_cm-1": "327i 61 82 105 115 145 154 170 185 201 234 247 270 343 363 405 474 542 586 611 665 776 802 967 991 1059 1071 1108 1145 1255 1307 1347 1370 1405 1415 1422 1432 1447 1456 1512 2877 2902 2926 2982 2999 3005 3031 3115", "to_the_nearest_spectators_Å": ["H16–H(l) 2.30", "H15–H(l) 2.71", "Cu1–H(l) 2.99"], "structure_Å": "Cu1 0.00 0.00 0.22; C2 -0.55 3.49 2.64; H3 1.23 3.97 1.57; H4 -0.89 4.40 2.14; H5 -0.16 3.57 3.66; N6 -0.81 2.30 2.08; C7 -0.58 1.16 2.81; C8 -0.75 1.22 4.31; H9 -1.09 0.25 4.71; H10 -1.49 1.99 4.58; H11 0.19 1.47 4.82; N12 -0.20 0.06 2.18; C13 -0.02 -1.17 2.93; H14 0.16 -1.99 2.22; H15 0.85 -1.11 3.61; H16 -0.91 -1.43 3.53; Al(s) -0.24 0.07 -2.44; Cu(s) 1.16 1.82 -1.20; Cu(s) -0.21 -2.20 -1.19; Al(s) -2.17 -0.60 -0.45; Al(s) 2.08 -0.82 -0.51; Al(s) -1.12 2.16 0.06; Al(s) 1.22 4.11 -0.09; H(l) -1.83 -3.53 3.71; H(l) 3.46 -1.83 3.63; H(l) 2.49 0.35 1.84"}}, "notes": ["Some of the clean face's values are from a cell of another width."], "doubts": ["The barrier to getting through the layer from the gas has no estimate here, and may be what limits this step.", "Some of these results are doubtful; see the notes after them."], "notes_on_the_results": {"doubts": ["Cu(Me-amd)*, with the layer, moves an atom of the slab by about 0.89 Å, so it doesn't simply lie on the face as that was cut.", "On PET-MAD 10 of 56 starts of Cu(Me-amd)* broke up, so it may split where it reaches the slab, as most of those starts put it in a ready hole in the layer. Its state is only the lowest that stayed whole.", "In rev-vdW-DF2 1 of 5 starts of Cu(Me-amd)* on the clean face didn't stay as they were. The lowest of those became Cu* + Me-amd*, 0.28 eV below the given state, which may be short-lived.", "The top, with the layer, moves an atom of the slab by about 0.83 Å, so it doesn't simply lie on the face as that was cut.", "The clean face's top moves an atom of the slab by 1.03 Å, so it doesn't simply lie on the face as that was cut."]}, "run_times": ["a search for a fragment's layers with the learned potential PET-MAD (230 atoms): 6,052 s on 16 vCPUs (AMD EPYC).", "anneals by molecular dynamics, and relaxations with a learned potential, and not DFT (170 atoms): 183 s on one shared H100.", "relaxations with a learned potential, and not DFT (170 atoms): 3 s on one shared H100.", "rev-vdW-DF2 relaxation of a slab in our DFT code, 5 runs (170 atoms): 210 to 358 s each on 16 vCPUs (AMD EPYC, Intel Xeon).", "rev-vdW-DF2 single point on a slab in our DFT code, with a search for lower electronic states, 4 runs (170 to 186 atoms): 59 to 1,580 s each on 16 vCPUs (AMD EPYC, Intel Xeon).", "a search for a fragment's poses with the learned potential PET-MAD (126 atoms): 1,882 s on 16 vCPUs (AMD EPYC).", "a search for a step's saddles with the learned potential PET-MAD, 2 runs (126 to 186 atoms): 1,054 to 2,806 s each on 16 vCPUs (AMD EPYC, Intel Xeon).", "a search for a fragment's poses among spectators with the learned potential PET-MAD (186 atoms): 1,687 s on 16 vCPUs (Intel Xeon).", "rev-vdW-DF2 search for a saddle and its ends in our DFT code, with the learned potential PET-MAD choosing the steps (186 atoms): 1,575 s on 16 vCPUs (AMD EPYC).", "r²SCAN+rVV10 single point on a slab in our DFT code, with a search for lower electronic states (170 atoms): 474 s on 16 vCPUs (Intel Xeon).", "optB88-vdW single point on a slab in our DFT code, with a search for lower electronic states (170 atoms): 120 s on 16 vCPUs (Intel Xeon).", "RPBE single point on a slab in our DFT code, with a search for lower electronic states (170 atoms): 101 s on 16 vCPUs (Intel Xeon).", "r²SCAN+rVV10 single point on a slab in our DFT code, with a search for lower electronic states (186 atoms): 243 s on 32 vCPUs (AMD EPYC).", "optB88-vdW single point on a slab in our DFT code, with a search for lower electronic states (186 atoms): 346 s on 32 vCPUs (Intel Xeon).", "RPBE single point on a slab in our DFT code, with a search for lower electronic states (186 atoms): 324 s on 32 vCPUs (Intel Xeon).", "rev-vdW-DF2 force constants of an adsorbate by finite differences in our DFT code, 3 runs (186 atoms): 966 to 1,635 s each on 16 vCPUs (AMD EPYC, Intel Xeon)."]}